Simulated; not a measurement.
{"material": "amorphous In₈₅Sn₁₅ oxide", "family": "amorphous oxide semiconductors", "design": {"base": "In", "second": "Sn", "second_percent": 15, "third": null, "third_percent": 0, "fourth": null, "fourth_percent": 0}, "nominal_atomic_percent": {"In": 33.01, "O": 61.17, "Sn": 5.83}, "method": "One cell of this glass, which learned potentials quenched from the melt and DFT then relaxed. One cell's values scatter about the glass's. Springs kept the hot anions from pairing. So fast a quench leaves more disorder than a real glass has, and the composition may really crystallise or unmix. VASP then calculated the cells in r²SCAN+rVV10 at one k-point, without spin. A cell counts as relaxed if no force is over 0.15 eV/Å. A learned potential proposes how the ions follow a strain or a field, and directions in which it slides are pinned. That can leave one cell's modulus a fifth too high. The moduli are Voigt's averages, an upper bound. Neighbours are counted within 1.32 times the cation's usual distance to its three nearest anions, and their means are over the cations. The mean bond length averages each kind of bond's median. The formation energy is from the elements' crystals and molecules, whose runs had their own cutoff and k-meshes, with no correction. The electrons' responses are plain r²SCAN's. ε∞ is from our DFT code, by perturbation theory on a 3×3×3 mesh, with the cells as VASP had relaxed them. The ions' part of κ is VASP's, with Born charges from a finite field at one k-point. The spectrum is VASP's, of independent electrons on a 3×3×3 mesh, with the empty bands raised by HSE06's shift. Tauc's line is fitted where α is 30,000 to 200,000 per cm, and no gap is given where it ends well below the cells' lowest transitions. The index is at 633 nm, from our DFT code's ε∞, with that spectrum's dispersion.", "check_against_measurements": {"summary": "Against measurements on dense films and bulk glasses of oxides and oxynitrides, this method's mean error, and its root-mean-square error in a change, were: density 1% low and 5% (45 cases); Young's modulus 18% low and 21% (29 cases); index 1% high and 3% (34 cases); dielectric constant κ 3% low and 37% (76 cases); Tauc gap 13% low and 23% (31 cases, and 1 with no value). Over amorphous materials of all sorts, they were 1% high and 2% for 50 bond lengths, and 1% high and 13% for 53 coordination numbers. No formation energy or thermal conductivity was compared. Those cases had ε∞ from VASP's finite field at one k-point, so the index and κ with our DFT code's ε∞ haven't been compared with measurements.", "properties": {"density": {"bar": "met", "least_change_taken_as_resolved": "12%"}, "Young's modulus": {"bar": "missed, with an error in a change of 21% (23% among films), against a bar of 11% and 64% for predicting no change", "least_change_taken_as_resolved": "26%"}, "refractive index": {"bar": "missed, with an error in a change of 4.1% among films, against a bar of 3.5% and 19% for predicting no change", "least_change_taken_as_resolved": "7%"}, "dielectric constant κ": {"bar": "missed, with an error in a change of 37% (45% among films), against a bar of 15% and 90% for predicting no change", "least_change_taken_as_resolved": "57%"}, "mean bond length": {"bar": "missed, with an error in a change of 2.7% among films, against a bar of 2% and 22% for predicting no change", "least_change_taken_as_resolved": "4%"}, "mean coordination number": {"bar": "missed, with an error in a change of 13% (15% among films), against a bar of 10% and 69% for predicting no change", "least_change_taken_as_resolved": "17%"}}}, "atoms_in_the_cell": {"In": 34, "O": 63, "Sn": 6}, "density_g_per_cm3": 6.916, "youngs_modulus_gpa": 112.903, "mean_coordination": 5.85, "mean_bond_length_angstrom": 2.157, "formation_energy_ev_per_atom": -1.778, "static_dielectric_constant": 16.538, "refractive_index": 2.203, "bulk_modulus_gpa": 122.631, "shear_modulus_gpa": 41.923, "electronic_dielectric_constant": 4.537, "hse06_gap_between_levels_at_gamma_ev": 2.21, "failures": [], "structure_from_the_learned_potential": {"cubic_cell_side_angstrom": 11.072, "positions_angstrom": {"In": [[3.092, 8.918, 2.578], [9.368, 3.773, 3.801], [4.286, 10.061, 10.426], [0.319, 9.832, 4.171], [10.162, 0.954, 9.487], [10.584, 1.695, 6.372], [2.745, 1.283, 5.956], [7.512, 9.277, 10.206], [0.124, 9.128, 10.665], [5.747, 10.667, 7.002], [3.783, 5.627, 2.761], [2.907, 8.674, 5.74], [0.332, 3.57, 0.895], [6.722, 5.328, 4.385], [4.018, 3.417, 0.29], [5.788, 8.304, 4.435], [7.346, 2.663, 6.5], [9.412, 0.747, 1.578], [4.067, 4.859, 6.203], [7.683, 3.361, 0.982], [8.556, 8.585, 2.389], [6.947, 1.446, 9.629], [1.924, 2.948, 8.886], [6.171, 10.849, 1.682], [2.5, 2.817, 3.148], [2.57, 6.238, 10.912], [1.864, 10.386, 8.095], [9.421, 6.756, 5.285], [0.385, 6.847, 2.634], [6.458, 4.95, 9.265], [9.468, 6.492, 10.878], [8.203, 10.957, 4.802], [0.784, 6.939, 8.036], [5.616, 2.191, 3.795]], "O": [[10.923, 3.809, 7.072], [9.952, 10.746, 6.106], [4.521, 3.432, 2.425], [2.721, 4.553, 4.35], [10.944, 5.276, 4.273], [2.252, 4.3, 1.449], [10.607, 5.435, 1.295], [7.566, 7.248, 4.278], [2.52, 8.354, 7.783], [10.298, 7.842, 6.816], [7.008, 1.58, 2.318], [8.34, 10.787, 8.967], [9.184, 2.096, 8.029], [0.977, 2.436, 4.942], [1.667, 8.086, 4.152], [9.685, 2.814, 1.975], [2.744, 1.85, 10.652], [4.823, 6.175, 4.663], [7.524, 4.301, 2.808], [10.36, 5.782, 8.992], [10.969, 0.156, 0.175], [8.409, 4.65, 10.435], [3.684, 1.46, 4.157], [3.704, 0.093, 7.38], [3.968, 7.77, 10.262], [8.514, 4.901, 5.388], [10.307, 8.074, 1.124], [6.165, 1.557, 7.804], [10.095, 8.059, 3.784], [3.813, 10.622, 1.431], [5.654, 9.517, 8.851], [7.729, 4.26, 7.832], [6.99, 9.763, 3.37], [2.325, 7.01, 1.808], [2.185, 10.192, 10.262], [1.016, 1.293, 7.925], [1.315, 10.015, 2.183], [5.781, 3.657, 5.385], [9.699, 10.761, 3.333], [4.598, 5.531, 0.683], [9.169, 8.273, 9.522], [1.042, 7.355, 10.065], [1.967, 5.937, 6.624], [4.906, 7.541, 2.445], [6.429, 0.861, 5.295], [5.61, 0.555, 10.849], [11.045, 3.039, 9.935], [4.959, 8.426, 6.511], [7.719, 7.102, 1.072], [10.949, 10.034, 8.703], [8.573, 1.776, 10.862], [4.133, 9.526, 4.278], [4.962, 5.718, 7.875], [1.627, 10.47, 5.747], [1.139, 1.837, 1.96], [8.231, 10.192, 0.951], [8.897, 2.132, 5.102], [6.426, 6.994, 9.697], [6.014, 3.341, 10.549], [7.584, 9.562, 6.443], [5.897, 9.123, 0.459], [2.913, 4.525, 9.769], [2.781, 3.278, 6.872]], "Sn": [[9.582, 4.022, 8.68], [1.148, 4.388, 5.661], [9.281, 9.452, 7.619], [5.745, 7.157, 0.617], [4.81, 7.669, 8.394], [1.94, 0.387, 0.845]]}}, "structure_relaxed_by_dft": {"cubic_cell_side_angstrom": 11.053, "positions_angstrom": {"In": [[3.092, 8.904, 2.566], [9.359, 3.758, 3.795], [4.276, 10.06, 10.409], [0.314, 9.8, 4.173], [10.15, 0.952, 9.457], [10.561, 1.687, 6.35], [2.729, 1.273, 5.947], [7.488, 9.256, 10.176], [0.128, 9.12, 10.666], [5.733, 10.652, 6.985], [3.774, 5.621, 2.758], [2.909, 8.625, 5.727], [0.329, 3.565, 0.885], [6.699, 5.321, 4.365], [4.021, 3.403, 0.284], [5.787, 8.299, 4.433], [7.33, 2.673, 6.494], [9.393, 0.746, 1.573], [4.064, 4.853, 6.192], [7.675, 3.357, 0.981], [8.545, 8.567, 2.386], [6.935, 1.451, 9.607], [1.919, 2.94, 8.861], [6.168, 10.829, 1.686], [2.497, 2.819, 3.144], [2.559, 6.221, 10.894], [1.86, 10.356, 8.079], [9.397, 6.741, 5.279], [0.392, 6.828, 2.634], [6.44, 4.96, 9.258], [9.46, 6.484, 10.857], [8.189, 10.942, 4.789], [0.787, 6.93, 8.03], [5.605, 2.182, 3.793]], "O": [[10.909, 3.801, 7.063], [9.944, 10.711, 6.093], [4.522, 3.429, 2.423], [2.719, 4.553, 4.343], [10.926, 5.267, 4.262], [2.246, 4.304, 1.445], [10.594, 5.426, 1.29], [7.558, 7.232, 4.255], [2.555, 8.321, 7.787], [10.292, 7.827, 6.8], [7.01, 1.581, 2.325], [8.325, 10.769, 8.935], [9.154, 2.091, 8.0], [0.968, 2.434, 4.922], [1.672, 8.051, 4.145], [9.674, 2.808, 1.971], [2.735, 1.844, 10.634], [4.805, 6.18, 4.661], [7.518, 4.31, 2.794], [10.345, 5.777, 8.969], [10.955, 0.17, 0.175], [8.396, 4.647, 10.418], [3.675, 1.458, 4.16], [3.698, 0.095, 7.379], [3.952, 7.757, 10.261], [8.489, 4.884, 5.379], [10.29, 8.056, 1.13], [6.138, 1.564, 7.787], [10.08, 8.045, 3.791], [3.799, 10.619, 1.438], [5.632, 9.512, 8.832], [7.708, 4.268, 7.824], [6.981, 9.746, 3.366], [2.326, 7.003, 1.798], [2.179, 10.177, 10.243], [1.004, 1.279, 7.916], [1.298, 9.988, 2.178], [5.763, 3.657, 5.373], [9.687, 10.741, 3.325], [4.605, 5.51, 0.678], [9.14, 8.244, 9.486], [1.035, 7.349, 10.056], [1.969, 5.941, 6.612], [4.905, 7.53, 2.445], [6.406, 0.849, 5.283], [5.608, 0.564, 10.84], [11.027, 3.037, 9.909], [4.969, 8.403, 6.497], [7.705, 7.086, 1.067], [10.938, 9.994, 8.692], [8.572, 1.78, 10.833], [4.122, 9.513, 4.271], [4.938, 5.713, 7.871], [1.626, 10.431, 5.749], [1.138, 1.836, 1.961], [8.219, 10.169, 0.938], [8.874, 2.118, 5.087], [6.41, 7.005, 9.672], [6.009, 3.334, 10.529], [7.572, 9.522, 6.425], [5.878, 9.111, 0.464], [2.901, 4.513, 9.749], [2.781, 3.269, 6.863]], "Sn": [[9.559, 4.018, 8.666], [1.145, 4.387, 5.649], [9.264, 9.423, 7.604], [5.733, 7.146, 0.618], [4.765, 7.666, 8.381], [1.934, 0.386, 0.85]]}}, "run_times": ["melt and quench on the learned potential PET-MAD-S 1.6, 6 runs (103 atoms): 3,006 to 6,085 s each on 16 vCPUs (AMD EPYC, Intel Xeon).", "r²SCAN response to a field in our DFT code, 4 runs (103 atoms): 33 to 36 s each on one H100."]}